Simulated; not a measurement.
{"formula": "FePdPt", "space_group": "C2/c", "property": "orbital make-up of the electronic states", "method": {"name": "r²SCAN, with Löwdin's projections of the states", "program": "our DFT code", "known_error": "In our tests on 61 crystals, our DFT code and VASP agreed within 0.05 eV on a centre and 1 point on a share nine times in ten, but another choice of orbitals often changes a share by 10 to 60% of itself, and typically moves a centre by 0.1 eV, or by 0.3 for an early metal's d and 0.7 for a metal's p."}, "notes": ["Our DFT code projects the states on free atoms' orbitals, made orthogonal by Löwdin's method, and our own script averages over energy, so counts and shares are approximate.", "A shell's centre is the mean energy of the middle 80% of its filled states, over all its element's atoms, and its marks are the means around their 10% and 90% points. Its count includes its share of the bonds, so a formally empty shell has one too.", "Energies are from the Fermi level, and states are counted down to −12 eV. A shell may have gaps between its marks, so its centre is a mean and needn't be a level. Weight in a distant band can pull a mark far out, and the centre too.", "Densities of states are of both spins, and are converged to about 5%, except beside narrow peaks and in dips. Those at the Fermi level are averaged over about 0.1 eV, so beside a steep edge they take in its tail.", "The rest of the states lies in shells that aren't named, such as most elements' outer s, or in no orbital, as between the atoms. Most metals' empty p shells aren't projected on, so their neighbours' counts and shares take in part of that weight.", "These states are calculated without spin–orbit coupling, which would split Pt 5d.", "The remaining notes are on the crystal's structure and ground state.", "r²SCAN puts the magnetic metals Cr, Fe and Co too low in energy beside many of their compounds, so one that has been made can seem unstable, most of all where that element is among its competing phases.", "r²SCAN can give a metal moments that are too large, or that the real one lacks, and can choose the wrong order."], "structure": {"cell": {"a": 4.752, "b": 8.11, "c": 4.797, "beta": 111.61}, "sites": [["Fe", "4e", 0, 0.0948, 0.25], ["Pd", "4e", 0, 0.7614, 0.25], ["Pt", "4e", 0, 0.4233, 0.25]], "relaxed_in": "r²SCAN", "starting_structure": "a calculated one from the Alexandria database"}, "values": {"filled_shells": {"Fe 3d": {"electrons_per_atom": 6.4, "centre_eV": -3.64, "lower_mark_eV": -5.6, "upper_mark_eV": -1.0}, "Pd 4d": {"electrons_per_atom": 9.3, "centre_eV": -3.17, "lower_mark_eV": -5.5, "upper_mark_eV": -1.1}, "Pt 5d": {"electrons_per_atom": 9.1, "centre_eV": -3.45, "lower_mark_eV": -5.7, "upper_mark_eV": -1.0}}, "states_at_the_fermi_level_per_eV_per_atom": 0.52, "mean_states_per_eV_per_atom_in_ranges_from_the_fermi_level": {"−1.5 to 0 eV": 1.04, "−0.3 to 0 eV": 0.52, "0 to 0.3 eV": 0.48, "0 to 1.5 eV": 0.89}, "shares_at_the_fermi_level_percent": {"Fe 3d": 36, "Pt 5d": 24, "Pd 4d": 19, "the rest": 20}, "states_at_the_fermi_level_per_eV_per_atom_of_its_element": {"Fe 3d": 0.56, "Pd 4d": 0.3, "Pt 5d": 0.38}}, "ground_state": {"method": "r²SCAN", "program": "our DFT code", "energy_above_hull_meV_per_atom": 31, "magnetic_order": "ferromagnetic"}, "notes_on_the_results": {"notes": ["Within 1.5 eV of the Fermi level the density of states, per eV and atom and averaged over about 0.1 eV, is highest (1.35) at −0.90 eV. Within 1.5 eV of the Fermi level it is lowest (0.44) at +0.25 eV."]}, "run_times": {"this_property": ["Our DFT code, r²SCAN single point with density of states (6 atoms, 648 k-points, 4,335-point k-mesh for the density of states, spin-polarised): 74 s on 16 vCPUs (AMD EPYC)."]}}